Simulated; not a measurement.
{"formula": "TbMn2", "space_group": "Fd-3m", "property": "altermagnetism and spin splitting", "method": {"name": "r²SCAN", "program": "our DFT code", "known_error": "Its classing of a given order agreed with a second analysis for all 137 antiferromagnets in our tests, so it is as sure as the calculated order and structure."}, "notes": ["The class leaves out the moments of the 4f electrons that are held in the core, and so holds only while those have no order of their own.", "The remaining notes are on the crystal's structure and ground state.", "Tb is calculated as trivalent, with its 4f electrons held in the core, so their moment and levels are left out. Its PAW file is pslibrary's, regenerated with an added f projector that was set by agreement with VASP.", "r²SCAN can give a metal moments that are too large, or that the real one lacks, and can choose the wrong order.", "r²SCAN's large moments on Mn made several metals' volumes over 5% too large in our tests."], "caution": "The crystal's structure or ground state is in some doubt; see the notes after the results.", "structure": {"origin_choice": 2, "cell": {"a": 7.846}, "sites": [["Tb", "8a", 0.125, 0.125, 0.125], ["Mn", "16d", 0.5, 0.5, 0.5]], "relaxed_in": "r²SCAN", "starting_structure": "a measured one from the Crystallography Open Database"}, "values": {"is_altermagnet_without_4f_moments": false, "largest_spin_moment_within_a_sphere_without_4f_moments_μB": 3.89, "best_other_order_less_best_altermagnet_meV_per_magnetic_atom": -15}, "ground_state": {"method": "r²SCAN", "program": "our DFT code", "energy_above_hull_meV_per_atom": 0, "magnetic_order_without_4f_moments": "antiferromagnetic"}, "notes_on_the_results": {"notes": ["In the calculated order, spins are opposed in 2/3 of the Mn–Mn pairs at 2.77 Å. The real crystal's pattern can be another.", "It isn't an altermagnet, since a translation takes one spin's atoms to the other's, which makes the two spins' bands the same at every k-point. Of the orders that were searched, the best altermagnet lies 15 meV per Mn higher. That compares the best order of each sort on the structure and k-points of the search's rougher runs, and so leaves out what each gains by relaxing.", "The remaining notes are on the crystal's structure and ground state.", "Its volume ends 9% larger than in the measured structure from which it began, which is beyond the usual error.", "In its magnetic order, a distortion strains the crystal by up to 0.8% and shifts atoms by up to 0.07 Å, which is averaged out in the structure that is given."]}}